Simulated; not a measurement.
{"formula": "Ca4As2Se", "space_group": "Fd-3m", "property": "electric field gradients and quadrupole couplings", "method": {"name": "r²SCAN+rVV10", "program": "dft", "known_error": "In our tests on 74 crystals, 83 quadrupole couplings of various elements lay typically 10% from the measured ones, and within 25% four times in five, though small ones can be far off."}, "notes": ["The gradients are for atoms at rest. Vzz is the tensor's principal value of largest size. A coupling is the size of eQVzz/h, for the isotope's tabulated quadrupole moment Q (Stone, IAEA, INDC(NDS)-0833, 2021).", "The remaining notes are on the crystal's structure and ground state.", "The gap in r²SCAN+rVV10 is typically 20 to 30% too narrow, by our tests."], "values": {"sites": {"Ca": {"Vzz_1e21_V_per_m2": -1.41, "asymmetry": 0.0, "isotope": "43Ca", "quadrupole_coupling_size_MHz": 1.39, "highest_NQR_line_MHz": 0.298}, "As": {"Vzz_1e21_V_per_m2": -6.54, "asymmetry": 0.0, "Vzz_axis": "along ⟨111⟩", "isotope": "75As", "quadrupole_coupling_size_MHz": 49.1, "highest_NQR_line_MHz": 24.6}, "Se": {"Vzz_1e21_V_per_m2": 0.0}}}, "structure": {"origin_choice": 2, "cell": {"a": 12.198}, "sites": [["Ca", "32e", 0.2368, 0.2368, 0.2368], ["As", "16c", 0, 0, 0], ["Se", "8b", 0.375, 0.375, 0.375]], "relaxed_in": "r²SCAN+rVV10", "starting_structure": "a calculated one from the Alexandria database"}, "ground_state": {"method": "r²SCAN+rVV10", "program": "dft", "energy_above_hull_meV_per_atom": 128, "magnetic_order": "none"}, "notes_on_the_results": {"notes": ["Among the atoms of As, Vzz lies along 4 different directions.", "By Löwdin's projections, As's p orbital along the axis of Vzz holds 1.47 electrons, and the two across it 1.47 each on average. These counts move charge from anions to cations, so they compare only between sites with like neighbours, and to about 0.03 electron. In our tests an imbalance of under 0.2 electron followed the gradient poorly."]}, "run_times": {"this_property": ["r²SCAN+rVV10 single point with electric field gradients (14 atoms, 5×5×5 k-mesh): 20 s on 4 vCPUs (AMD EPYC).", "r²SCAN+rVV10 single point (14 atoms, 5×5×5 k-mesh): 24 s on 4 vCPUs (AMD EPYC).", "Together these used 2.9 vCPU-minutes."]}}